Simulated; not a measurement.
{"formula": "LaMn2GeC", "space_group": "Cmcm", "property": "electric field gradients and quadrupole couplings", "method": {"name": "r²SCAN", "program": "dft", "known_error": "In our tests on 74 crystals, none a known magnet or with a U, 83 quadrupole couplings lay typically 10% from the measured ones, but small ones can be far off, and in four salts with nearly degenerate d orbitals Fe's Mössbauer splittings were mostly 1.6 to 3 times too large."}, "notes": ["The gradients are for atoms at rest. Vzz is the tensor's principal value of largest size. A coupling is the size of eQVzz/h, for the isotope's tabulated quadrupole moment Q (Stone, IAEA, INDC(NDS)-0833, 2021).", "The gradients are those of the magnetic state, whose order, uneven filling of the orbitals or slight distortion can give a site a gradient or an asymmetry that the structure's symmetry forbids. Where it makes a site's atoms differ, the largest is given. An NQR line leaves out the hyperfine field of that order, which would split it.", "The remaining notes are on the crystal's structure and ground state.", "r²SCAN can give a metal moments that are too large, or that the real one lacks, and can choose the wrong order."], "caution": "Some of these results are doubtful; see the notes after them.", "structure": {"cell": {"a": 3.897, "b": 11.485, "c": 7.539}, "sites": [["La", "4c", 0, 0.4561, 0.25], ["Mn", "8f", 0, 0.1639, 0.0542], ["Ge", "4c", 0, 0.7327, 0.25], ["C", "4a", 0, 0, 0]], "relaxed_in": "r²SCAN", "starting_structure": "a guess, made by putting other elements into a structure that a learned potential had relaxed, and scaling its cell"}, "values": {"sites": {"La": {"Vzz_1e21_V_per_m2": 10.5, "asymmetry": 0.57, "isotope": "139La", "quadrupole_coupling_size_MHz": 52.4, "highest_NQR_line_MHz": 10.8}, "Mn": {"Vzz_1e21_V_per_m2": -6.15, "asymmetry": 0.64, "Vzz_axis": "towards a neighbouring C", "isotope": "55Mn", "quadrupole_coupling_size_MHz": 49.1, "highest_NQR_line_MHz": 13.8}, "Ge": {"Vzz_1e21_V_per_m2": 1.83, "asymmetry": 0.9, "isotope": "73Ge", "quadrupole_coupling_size_MHz": 8.66, "highest_NQR_line_MHz": 1.34}, "C": {"Vzz_1e21_V_per_m2": -2.14, "asymmetry": 0.3}}}, "ground_state": {"method": "r²SCAN", "program": "dft", "energy_above_hull_meV_per_atom": 59, "magnetic_order": "antiferromagnetic"}, "notes_on_the_results": {"notes": ["By Löwdin's projections, Mn's d orbitals hold 5.59 electrons, and dxy + dx²−y² − (dxz + dyz)/2 − dz² is −0.03, with z along the axis of Vzz. These counts move charge from anions to cations, so they compare only between sites with like neighbours, and to about 0.03 electron. A positive imbalance makes Vzz more positive, but uneven p orbitals, which aren't counted, often outweigh it.", "At La, Ge and C, a coarser mesh of k-points may change the gradient by up to a quarter, or by 0.04 × 10²¹ V/m² where it is small.", "Where the asymmetry is near 1, Vzz's sign and axis say little."]}, "run_times": {"this_property": ["r²SCAN single point with electric field gradients, 2 runs (10 atoms, spin-polarised): 85 s (1,152 k-points) and 2.5 min (2,400 k-points) on 16 vCPUs (AMD EPYC).", "r²SCAN single point (10 atoms, 540 k-points, spin-polarised): 59 s on 16 vCPUs (AMD EPYC).", "Together these used 79 vCPU-minutes."]}}